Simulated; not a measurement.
{"formula": "LaNiAl5", "space_group": "P4/mmm", "property": "plasma frequency and Fermi velocity", "method": {"name": "r²SCAN", "program": "The DFT code and BoltzTraP2 26.3.1", "known_error": "In our tests on 28 metals, its plasma frequencies missed the measured ones by 13% in the median and were mostly too high, most of all in the magnets Fe and FeSn, at 1.7 and 2.6 times the measured."}, "notes": ["BoltzTraP2 interpolated the bands from 360 irreducible k-points. The sums over the Fermi surface are at 300 K, without spin–orbit coupling. The plasma frequency is Drude's, unscreened. All electrons are taken to have one mean free path λ, which isn't calculated. Correlations that make electrons heavier are left out."], "values": {"plasma_frequency_eV": 4.99, "rms_fermi_velocity_1e5_m_per_s": 6.85, "resistivity_times_mean_free_path_1e-16_ohm_m2": 15.0, "lowest_plasma_frequency_eV": 3.51, "highest_plasma_frequency_eV": 5.58, "resistivity_times_mean_free_path_along_best_axis_1e-16_ohm_m2": 12.6, "resistivity_times_mean_free_path_along_worst_axis_1e-16_ohm_m2": 24.2}, "structure": {"cell": {"a": 4.299, "c": 7.019}, "sites": [["La", "1a", 0, 0, 0], ["Ni", "1b", 0, 0, 0.5], ["Al", "1c", 0.5, 0.5, 0], ["Al", "4i", 0, 0.5, 0.3141]], "relaxed_in": "r²SCAN", "starting_structure": "a calculated one from the Open Quantum Materials Database"}, "ground_state": {"method": "r²SCAN", "program": "dft", "energy_above_hull_meV_per_atom": 131, "magnetic_order": "none"}, "notes_on_the_results": {"notes": ["The plasma frequency is 5.58 eV in the ab plane and 3.51 along c, with a root mean square of 4.99. On their own k-mesh, these sums have 0.38 states per eV and atom at the Fermi level.", "The resistivity times λ is 12.6 × 10⁻¹⁶ Ω m² in the ab plane and 24.2 along c, with a harmonic mean of 15.0."]}, "run_times": {"this_property": ["r²SCAN single point with band energies, 2 runs (7 atoms, 384 k-points): 15 s (bands at 72 k-points) and 17 s (bands at 160 k-points) on 4 vCPUs (Intel Xeon).", "r²SCAN single point with band energies, 3 runs (7 atoms, 384 k-points): from 6 s to 11 s (both of those: bands at 320 k-points) on 16 vCPUs (Intel Xeon), summing to 26 s.", "BoltzTraP2, band interpolation and Boltzmann transport, 3 runs (7 atoms, 5 bands): from 7 s (160 irreducible k-points) to 8 s (72 irreducible k-points) on 4 vCPUs (Intel Xeon), summing to 22 s.", "Together these used 11 vCPU-minutes."]}}